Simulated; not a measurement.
{"formula": "La2(HPO3)3·2H2O", "space_group": "P-1", "property": "point defect", "of": {"defect": "O vacancy", "site": ["O", "2i", 0.1737, 0.4348, 0.5946]}, "method": {"name": "r²SCAN supercell at one k-point, searched from several starting structures in PBEsol, corrected for its size, and set against HSE06's band edges", "program": "VASP 6.6.1, with our DFT code for the band edges and the permittivity, and pydefect 0.10.1 for the correction", "known_error": "Seven anion vacancies' levels were 0.6 eV from measured ones on average; formation energies were 0.5 eV off for Schottky and Frenkel pairs, nearly all in halides, and a like calculation of neutral oxygen vacancies was 0.8 eV off."}, "notes": ["Only the nearest neighbours are listed, so longer bonds may be left out.", "The remaining notes are on the crystal's structure and ground state.", "The gap in r²SCAN is typically 20 to 30% too narrow, by our tests."], "caution": "Some of these results are doubtful; see the notes after them.", "structure": {"cell": {"a": 8.2, "b": 8.379, "c": 9.477, "alpha": 62.4, "beta": 68.06, "gamma": 75.33}, "sites": [["La", "2i", 0.0978, 0.0704, 0.1384], ["La", "2i", 0.3098, 0.7227, 0.5094], ["H", "2i", -0.026, 0.4762, 0.8701], ["H", "2i", 0.0671, 0.3905, 0.6113], ["H", "2i", 0.2608, 0.3277, 0.6034], ["H", "2i", 0.1714, 0.6117, 0.964], ["H", "2i", 0.2423, 0.3417, 0.3397], ["H", "2i", 0.4246, 0.5806, 0.1072], ["H", "2i", 0.4587, 0.8757, 0.8391], ["P", "2i", 0.1238, 0.2159, 0.3949], ["P", "2i", 0.3302, 0.9727, 0.7583], ["P", "2i", 0.5069, 0.3259, 0.8399], ["O", "2i", -0.0089, 0.8112, 0.4279], ["O", "2i", -0.0042, 0.7051, 0.7204], ["O", "2i", 0.0646, 0.6402, 0.0406], ["O", "2i", 0.1737, 0.4348, 0.5946], ["O", "2i", 0.1669, 0.0238, 0.884], ["O", "2i", 0.2273, 0.0472, 0.372], ["O", "2i", 0.2722, 0.8461, 0.7142], ["O", "2i", 0.3355, 0.2609, 0.9726], ["O", "2i", 0.3493, 0.8226, 0.1909], ["O", "2i", 0.4087, 0.1412, 0.6109], ["O", "2i", 0.4817, 0.4597, 0.6694]], "relaxed_in": "r²SCAN", "starting_structure": "a calculated one from the Materials Project"}, "values": {"stable_charges": null, "transition_levels": null, "formation_energy_with_fermi_level_at_valence_band_top_eV": null, "formation_energy_with_fermi_level_in_mid_gap_eV": null}, "ground_state": {"method": "r²SCAN", "program": "our DFT code", "energy_above_hull_meV_per_atom": 31, "magnetic_order": "none"}, "notes_on_the_results": {"notes": ["Charges from +2 to −2 were calculated, in a supercell of 92 atoms whose images lie 9.5 Å apart. There, at one mean-value k-point, away from Γ, VASP relaxed 16 defect structures with PBEsol, and then, with r²SCAN, the best at each charge that the defect held. A relaxation stops, often at its first step in the second functional, once it is predicted to gain under 4 meV more in the first or 8 meV in the second, and that gain is counted. One that runs out of steps may have up to 50 meV left. The size correction (after Kumagai and Oba) uses a static permittivity of 6.6 to 9.5 by axis. Of two sites it is on the one that is lowest at a charge of +2, by 0.17 eV in PBEsol. Its other charges were started only there, and on another site its levels may differ. Of the eleven sites that O has, only three were calculated.", "The band edges are HSE06's, by our DFT code, 7.5 eV apart. Aligned by the mean electrostatic potential, HSE06's valence-band top lies 0.78 eV below r²SCAN's, and its conduction-band bottom 1.07 eV above r²SCAN's, whose gap is 5.62 eV with the supercell's settings. Unless it is said below, a deep level stays put while those edges move, so its depth changes by that edge's shift.", "The defect's levels aren't settled, since at a charge of +1 a run didn't finish or didn't settle.", "The study goes on without counting those runs of the defect, so none of the numbers below is settled. As the Fermi level rises through the gap, the defect's charge goes from +2 to 0, then −2. (+2/0) lies 2.68 eV above the valence-band top and 4.79 eV below the conduction-band bottom. It takes more than one electron at once (negative U), and there the charge +1 lies 1.80 eV higher. (0/−2) lies 5.81 eV above the valence-band top and 1.66 eV below the conduction-band bottom. It takes more than one electron at once (negative U), and there the charge −1 lies 0.83 eV higher.", "At a charge of +2, one H atom nearby moves 1.0 Å away from the site, and then has 1 O at 1.01 Å, while one other H atom moves 0.9 Å away from the site. At a charge of 0, its 2 nearest H (at first 0.98 Å away) move about 0.55 Å inwards. At a charge of −2, one H atom nearby moves 2.0 Å towards the site, and then has 1 H at 0.77 Å, while 2 other H atoms move 1.0 to 1.5 Å.", "Formation energy, not settled: 0.14 eV with the Fermi level in mid-gap (−5.22 eV at the valence-band top and −3.18 eV at the conduction-band bottom), with a chemical potential, counted from the element at 0 K, of −3.20 eV for O, in equilibrium with solid PH₃ from our own calculations and solid (H₃PO₄)₂·H₂O from the Materials Project. By these energies the crystal can't form from H₂ and O₂ at 1000 K and 1 bar (−0.71 eV for H and −1.10 eV for O), so, of the growths that its competing phases allow, the one that needs the least of those gases is taken, whether or not it is the best. Where the energy is below zero, the defect would form until it had moved the Fermi level. These energies put the crystal 31 meV per atom above its competing phases of other formulas, so it is taken as level with them, which narrows the chemical potentials' range or fixes them.", "At a charge of +1 at least one starting structure didn't settle, or rearranged the whole cell, and is left out. It didn't settle on every site, so a lower one may have been missed. Much of the conduction-band bottom lies on La, whose 4f levels r²SCAN misplaces, so the defect's levels are less sure than usual."]}, "run_times": {"this_property": ["Our DFT code, r²SCAN single point (46 atoms, 3×3×3 k-mesh): 11 s on 16 vCPUs (Intel Xeon).", "Our DFT code, HSE06 single point with band energies (46 atoms, 12 k-points, bands at 1 k-point): 3.2 min on 16 vCPUs (Intel Xeon).", "Our DFT code, r²SCAN single point with band energies (46 atoms, 48 k-points, bands at 4 k-points): 12 s on 16 vCPUs (Intel Xeon).", "Our DFT code, r²SCAN DFPT Γ-point phonons, permittivity and Born charges with their ground state (46 atoms, 3×3×3 k-mesh, further k-points of its own for the field's response): 5.6 min on 16 vCPUs (Intel Xeon).", "pydefect, finite-size charge corrections, 18 runs: 2 to 3 s each on 4 vCPUs, summing to 37 s.", "Its runs, timed or not, include those on the perfect crystal, and any on an element, but not those behind its hull of competing phases."]}}